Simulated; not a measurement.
{"formula": "Zr", "space_group": "P6_3/mmc", "property": "sound speeds, the Debye temperature, and rough estimates of the thermal conductivity", "method": {"name": "Christoffel's equation for sound, starting from the crystal as relaxed in vdW-DF2", "program": "VASP 6.6.1", "run_in": "vdW-DF2", "by_quantity": ["Debye temperature, longitudinal speed of sound, transverse speed of sound: vdW-DF2, from the elastic constants"], "in_general": "The elastic constants, from strained cells in the ground state's own method, give the speeds and the Debye temperature. Cahill's model gives the conductivity of a glass, and Slack's formula a rough one for the crystal, with no scattering calculated and the anharmonicity guessed from Poisson's ratio. In our test on 51 measured crystals, with r²SCAN's elastic constants, Slack's was typically off by a factor of 2.6, either way. The ground state's own program gives the stresses. Our own scripts fit the elastic constants to them, and apply the published formulas."}, "structure": {"cell": {"a": 3.287, "c": 5.259}, "sites": [["Zr", "2c", "1/3", "2/3", 0.25]], "relaxed_in": "vdW-DF2", "starting_structure": "a measured one from the Crystallography Open Database"}, "values": {"longitudinal_sound_speed_of_a_polycrystal_in_km/s": 4.66, "shear_sound_speed_of_a_polycrystal_in_km/s": 2.32, "Debye_mean_of_the_sound_speeds_in_km/s": 2.59, "highest_sound_speed_in_any_direction_in_km/s": 4.98, "lowest_sound_speed_in_any_direction_in_km/s": 2.05, "acoustic_impedance_of_a_polycrystal_in_MRayl": 28.7, "Debye_temperature_from_the_elastic_constants_in_K": 265, "least_lattice_thermal_conductivity_at_300_K_by_Cahill's_model_in_W/(m_K)": 0.57, "lattice_thermal_conductivity_at_300_K_by_Slack's_formula_in_W/(m_K)": null}, "notes_on_the_results": {"notes": ["Sound, from the elastic constants by VASP's vdW-DF2: in a polycrystal 4.66 km/s lengthwise and 2.32 in shear, from a bulk modulus of 89.4 GPa, a shear modulus of 33.0 GPa and a density of 6.16 g/cm³. Its acoustic impedance is 28.7 MRayl.", "The three waves' speeds in km/s are 4.72, 2.46 and 2.05 along a; 4.98, 2.05 and 2.05 along c. Over all directions they range from 2.05 to 4.98.", "Debye temperature: 265 K, from a mean speed of 2.59 km/s, which is over the single crystal's directions and weights the slowest waves most.", "Cahill's model gives 0.57 W/(m K) at 300 K for the conductivity that its lattice would have as a glass, which is roughly the least that it could have.", "In vdW-DF2 it is a metal, whose electrons carry and scatter heat, so Slack's estimate is left out."]}, "run_times": {"this_calculation": ["The learned potential PET-OMat, finite-difference Hessian to precondition DFT's relaxation, 4 runs (2 atoms): 1 to 12 s each on 4 vCPUs (AMD EPYC), summing to 26 s.", "VASP, vdW-DF2 relaxation in a fixed cell for the elastic constants, 4 runs (2 atoms, 10,000 k-points): from 1.7 min (1 step) to 19 min (4 steps) on 16 vCPUs, summing to 38 min.", "Together these used 10 vCPU-hours."]}}